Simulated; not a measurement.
{"formula": "InVO4", "space_group": "P2/c", "property": "Seebeck coefficient against doping and temperature", "of": {"carriers": "holes"}, "method": {"name": "Boltzmann equation at a constant relaxation time, on HSE06's bands with spin–orbit coupling, as our own script fitted them to its levels and r²SCAN's", "program": "The DFT code and BoltzTraP2 26.3.1"}, "notes": ["BoltzTraP2 interpolated the bands from 323 k-points that symmetry leaves distinct, and misses further points near the edges by about 1 meV.", "Each mass is that of one parabolic band with as many holes and the same conductivity or Seebeck coefficient.", "The values without an axis are for grains of all orientations side by side. In so low a symmetry the axes are the conductivity's principal ones, which are found anew at each doping and temperature.", "While one sign of carrier conducts, the coefficient depends on how the relaxation time changes with energy, and not on its length. The second set of values has scattering in proportion to the density of states, which in doped crystals missed measurements by more, nearly always falling short, and sometimes had the wrong sign.", "Doping only moves the Fermi level in the static crystal's bands, which is crude at 10²¹ per cm³. Phonon drag and polarons are left out, and whether the crystal can be so doped or so heated isn't calculated.", "The remaining notes are on the crystal's structure and ground state.", "A real form can lie above another if it is made at high pressure or temperature. DFT can also misrank two forms, as r²SCAN puts rutile above anatase, and hcp Co above bcc.", "The gap in r²SCAN is typically 20 to 30% too narrow, by our tests."], "caution": "Some of these results are doubtful; see the notes after them.", "values": {"net_doping_per_cm3": [1e+18, 1e+19, 1e+20, 1e+21], "seebeck_coefficient_microvolt_per_K": {"300 K": [610, 414, 233, 96], "600 K": [728, 530, 335, 156], "900 K": [784, 586, 388, 198]}, "seebeck_coefficient_with_scattering_by_density_of_states_microvolt_per_K": {"300 K": [511, 315, 135, 51], "600 K": [634, 436, 244, 90], "900 K": [703, 504, 308, 128]}, "seebeck_coefficient_by_axis_microvolt_per_K": {"best conducting": {"300 K": [610, 413, 231, 88], "600 K": [718, 519, 324, 142], "900 K": [768, 570, 372, 181]}, "second": {"300 K": [622, 426, 248, 116], "600 K": [752, 554, 359, 177], "900 K": [805, 607, 409, 217]}, "third": {"300 K": [588, 392, 212, 109], "600 K": [745, 548, 355, 195], "900 K": [825, 627, 430, 246]}}, "conductivity_over_relaxation_time_1e18_per_ohm_m_s": {"300 K": [0.018, 0.18, 1.7, 14], "600 K": [0.014, 0.14, 1.4, 12], "900 K": [0.011, 0.11, 1.1, 9.9]}, "conductivity_over_relaxation_time_by_axis_1e18_per_ohm_m_s": {"best conducting": {"300 K": [0.038, 0.38, 3.7, 30], "600 K": [0.029, 0.28, 2.8, 24], "900 K": [0.021, 0.21, 2.1, 18]}, "second": {"300 K": [0.011, 0.11, 1.0, 10], "600 K": [0.01, 0.1, 0.99, 9.5], "900 K": [0.0087, 0.087, 0.87, 8.3]}, "third": {"300 K": [0.0051, 0.051, 0.46, 3.2], "600 K": [0.0038, 0.038, 0.37, 3.4], "900 K": [0.0035, 0.035, 0.34, 3.3]}}, "fermi_level_below_the_valence_band_top_eV": {"300 K": [-0.11, -0.05, 0.02, 0.12], "600 K": [-0.3, -0.18, -0.06, 0.09], "900 K": [-0.52, -0.34, -0.16, 0.04]}, "conductivity_mass_in_electron_masses": {"300 K": [1.6, 1.6, 1.6, 2.0], "600 K": [2.0, 2.0, 2.0, 2.3], "900 K": [2.5, 2.5, 2.6, 2.8]}, "seebeck_mass_in_electron_masses": {"300 K": [2.5, 2.5, 2.7, 3.4], "600 K": [3.1, 3.1, 3.1, 3.2], "900 K": [3.2, 3.2, 3.2, 3.2]}, "highest_power_factor_over_relaxation_time_1e10_W_per_m_K2_s": {"300 K": 14, "600 K": 30, "900 K": 39}, "doping_at_that_power_factor_per_cm3": {"300 K": 6e+20, "600 K": 9e+20, "900 K": 1e+21}, "seebeck_coefficient_at_that_power_factor_microvolt_per_K": {"300 K": 125, "600 K": 164, "900 K": 198}, "gap_of_these_bands_eV": 3.04}, "structure": {"cell": {"a": 4.737, "b": 5.632, "c": 4.942, "beta": 92.15}, "sites": [["In", "2e", 0, 0.2005, 0.25], ["V", "2f", 0.5, 0.6809, 0.25], ["O", "4g", 0.2515, 0.1235, 0.611], ["O", "4g", 0.2897, 0.4032, 0.0441]], "relaxed_in": "r²SCAN", "starting_structure": "a calculated one from the Materials Project"}, "ground_state": {"method": "r²SCAN", "program": "dft", "energy_above_hull_meV_per_atom": 57, "magnetic_order": "none"}, "notes_on_the_results": {"notes": ["The bands are r²SCAN's, corrected by a fit to HSE06's own levels at 45 k-points. Near the edges the fit misses a point that is left out of it by about 5 meV, on average.", "The bands have a gap of 3.04 eV, against a gap of 1.98 eV in r²SCAN with spin–orbit coupling.", "Within 0.3 eV of their top, the valence bands have maxima at the zone-boundary point k = (0, 0.5, 0) (one valley), at the zone-boundary point k = (0.5, 0, 0) (one valley, 0.22 eV lower), at a point near k = (0.19, 0.5, 0.46) (2 valleys, 0.27 eV lower) and at a point near k = (0.33, 0, −0.11) (2 valleys, 0.29 eV lower). Here k is in the reciprocal axes of the conventional cell. Valleys with a barrier of under 15 meV between them count as one.", "The highest power factor is sought among the dopings of 10¹⁷ to 10²¹ per cm³ that give the coefficient the carriers' own sign, and leave the Fermi level within 0.5 eV of the gap. At 900 K it is still rising at one of those limits.", "The remaining notes are on the crystal's structure and ground state.", "The crystal lies 57 meV per atom above another structure of this formula, a measured one (COD 2106117) in space group Cmcm."], "on_the_method": {"known_error": "In our only tests with gaps over 1 eV in r²SCAN, on three oxides and TiCoSb, whose gaps reach 2.2 eV, it fell short of all 14 measured coefficients, typically by a third."}}, "run_times": {"this_property": ["r²SCAN+SOC single point with band energies, 7 runs (12 atoms, 72 k-points): from 8 s (bands at 12 k-points) to 19 s (bands at 118 k-points) on 16 vCPUs (AMD EPYC), summing to 83 s.", "Gaussian-process model of a hybrid's correction to the bands, 3 runs: 1 to 2 s each on 4 vCPUs (Intel Xeon), summing to 5 s.", "HSE06+SOC single point with band energies, 2 runs (12 atoms, 36 k-points, light settings): 60 s (bands at 13 k-points) and 83 s (bands at 18 k-points) on 16 vCPUs (AMD EPYC).", "BoltzTraP2, band interpolation and Boltzmann transport (12 atoms, 13 bands, 323 irreducible k-points): 9 s on 4 vCPUs (Intel Xeon).", "BoltzTraP2, band interpolation and search for valleys (12 atoms, 13 bands, 323 irreducible k-points): 4 s on 4 vCPUs (Intel Xeon).", "Together these used 61 vCPU-minutes."]}}